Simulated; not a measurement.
{"formula": "MnP2O7", "space_group": "P2_1", "property": "band gap", "method": {"name": "HSE06, without phonons or spin–orbit coupling", "program": "dft", "known_error": "In our tests on 44 magnetic insulators of 3d metals, HSE06 missed the measured gap, mostly an edge of absorption, by 0.7 eV on average, and was usually too wide."}, "notes": ["Whether the gap is direct is judged in the zone of the magnetic cell, which is twice as large as the crystal's primitive cell and folds its bands.", "Excitations within a partly filled d shell can absorb light far below this gap.", "The remaining notes are on the crystal's structure and ground state.", "A real form can lie above another if it is made at high pressure or temperature. DFT can also misrank two forms, as r²SCAN puts rutile above anatase, and hcp Co above bcc.", "r²SCAN+U can choose the wrong magnetic order, or give one to a crystal that really has none."], "caution": "The crystal's structure or ground state is in some doubt; see the notes after the results.", "structure": {"cell": {"a": 4.697, "b": 7.716, "c": 6.842, "beta": 106.19}, "sites": [["Mn", "2a", 0.2205, 0, 0.229], ["P", "2a", 0.2253, 0.7344, 0.6035], ["P", "2a", 0.391, 0.3186, 0.0066], ["O", "2a", 0.0521, 0.1889, 0.3341], ["O", "2a", 0.1306, 0.8382, 0.4092], ["O", "2a", 0.1516, 0.4548, 0.9574], ["O", "2a", 0.2794, 0.1342, 0.0156], ["O", "2a", 0.4082, 0.8158, 0.1341], ["O", "2a", 0.4142, 0.5746, 0.5943], ["O", "2a", 0.4173, 0.866, 0.7683]], "relaxed_in": "r²SCAN+U (U = 1.7 eV on Mn)", "starting_structure": "a calculated one from the Materials Project"}, "values": {"band_gap_eV": 3.26, "gap_type": "indirect", "least_direct_gap_eV": 3.31, "sizes_of_the_largest_moments_within_atomic_spheres_μB": {"Mn": 2.59}}, "ground_state": {"method": "r²SCAN+U", "program": "dft", "energy_above_hull_meV_per_atom": 10, "band_gap_eV": 2.06, "magnetic_order": "antiferromagnetic"}, "notes_on_the_results": {"notes": ["The remaining notes are on the crystal's structure and ground state.", "The crystal lies 10 meV per atom above another structure of this formula, one from the Materials Project in space group P-1."]}, "run_times": {"this_property": ["HSE06 single point with band energies (40 atoms, 20 k-points, bands at 8 k-points, spin-polarised): 1.9 min on 16 vCPUs (AMD EPYC)."]}}